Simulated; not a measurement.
{"formula": "Ca4RhAg2", "space_group": "R-3m", "property": "electric field gradients and quadrupole couplings", "method": {"name": "r²SCAN", "program": "dft", "known_error": "In our tests on 74 crystals, 83 quadrupole couplings of various elements lay typically 10% from the measured ones, and within 25% four times in five, though small ones can be far off."}, "notes": ["The gradients are for atoms at rest. Vzz is the tensor's principal value of largest size. A coupling is the size of eQVzz/h, for the isotope's tabulated quadrupole moment Q (Stone, IAEA, INDC(NDS)-0833, 2021). A site's number counts its element's sites in the structure's order."], "caution": "Some of these results are doubtful; see the notes after them.", "structure": {"cell": {"a": 5.063, "c": 25.037}, "sites": [["Ca", "6c", 0, 0, 0.1207], ["Ca", "6c", 0, 0, 0.371], ["Rh", "3a", 0, 0, 0], ["Ag", "6c", 0, 0, 0.2513]], "relaxed_in": "r²SCAN", "starting_structure": "a calculated one from the Alexandria database"}, "values": {"sites": {"Ca1": {"Vzz_1e21_V_per_m2": -1.92, "asymmetry": 0.0, "Vzz_axis": "along c (along its bonds to Ag and Rh)", "isotope": "43Ca", "quadrupole_coupling_size_MHz": 1.89, "highest_NQR_line_MHz": 0.406}, "Ca2": {"Vzz_1e21_V_per_m2": 1.96, "asymmetry": 0.0, "Vzz_axis": "along c (towards a neighbouring Ag)", "isotope": "43Ca", "quadrupole_coupling_size_MHz": 1.93, "highest_NQR_line_MHz": 0.414}, "Rh": {"Vzz_1e21_V_per_m2": 1.05, "asymmetry": 0.0}, "Ag": {"Vzz_1e21_V_per_m2": -2.02, "asymmetry": 0.0}}}, "ground_state": {"method": "r²SCAN", "program": "dft", "energy_above_hull_meV_per_atom": 73, "magnetic_order": "none"}, "notes_on_the_results": {"notes": ["At Rh and Ag, a coarser mesh of k-points may change the gradient by up to a quarter, or by 0.04 × 10²¹ V/m² where it is small."]}, "run_times": {"this_property": ["r²SCAN single point with electric field gradients, 2 runs (7 atoms): 9 s (1,323 k-points) and 13 s (2,048 k-points) on 16 vCPUs (AMD EPYC)."]}}